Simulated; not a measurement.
{"formula": "Ba2MgPt3Ga4", "space_group": "P-4m2", "property": "Bader charges", "method": {"name": "r²SCAN, with Bader's analysis of the density", "program": "our DFT code", "known_error": "In our tests on over 100 crystals, our DFT code's and VASP's mean charges of an element differed by 0.01 e in the median, and by about 0.3 e at most, in perchlorates, where our DFT code's match a calculation with all the electrons."}, "notes": ["Sites are numbered by element in the order of the structure's list, and are given only where an element's atoms differ by 0.05 e or more.", "A Bader charge is not an oxidation state: in a salt it's usually smaller, and in an alloy it also counts how the atoms share the space.", "Our own script averages the atoms' charges, and gives any maximum of the density on a bond between two like atoms of a non-metal or metalloid to those atoms.", "Electrons between the atoms, as in an electride, count as an atom's unless the density has a maximum there.", "The values leave out spin–orbit coupling."], "values": {"mean_charges_e": {"Ba": 1.26, "Mg": 1.45, "Pt": -1.37, "Ga": 0.04}, "charges_of_unlike_sites_e": {"Pt1": -1.47, "Pt2": -1.33, "Ga1": 0.48, "Ga2": 0.49, "Ga3": -0.41}, "mean_basin_volumes_Å3": {"Ba": 24.9, "Mg": 7.4, "Pt": 28.2, "Ga": 19.1}}, "structure": {"cell": {"a": 4.494, "c": 10.792}, "sites": [["Ba", "2g", 0, 0.5, 0.2567], ["Mg", "1a", 0, 0, 0], ["Pt", "1b", 0.5, 0.5, 0], ["Pt", "2g", 0, 0.5, 0.6191], ["Ga", "1c", 0.5, 0.5, 0.5], ["Ga", "1d", 0, 0, 0.5], ["Ga", "2g", 0, 0.5, 0.8645]], "relaxed_in": "r²SCAN", "starting_structure": "a calculated one from the Alexandria database"}, "ground_state": {"method": "r²SCAN", "program": "our DFT code", "energy_above_hull_meV_per_atom": 105, "magnetic_order": "none"}, "run_times": {"this_property": ["Our DFT code, r²SCAN single point with Bader charges (10 atoms, 384 k-points): 76 s on 4 vCPUs (Intel Xeon)."]}}